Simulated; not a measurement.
{"formula": "Ni2ZrSi", "space_group": "P6_3/mmc", "property": "relaxed structure and formation energy", "method": {"name": "r²SCAN", "program": "dft", "known_error": "On magnetic metals in our tests, it missed measured formation enthalpies by 0.08 eV per atom and volumes by 2% on average. Its competing phases and elements may have used any of our builds. Put on one zero, their energies agreed within 0.13 meV per atom in nine of ten, but about one magnetic run in fifty ended in another state."}, "notes": ["A learned potential took the relaxation's first steps, and DFT finished it. No distortion of lower symmetry was looked for, except any that an order of spins or orbitals brings, so the crystal may be unstable against one.", "The hull is built from a list of measured and predicted phases of these elements, in the same method. Most of those were relaxed by a learned potential and then loosely by DFT, which in a few left the potential's cell as it was.", "In our tests the cohesive energies of 22 transition metals missed by 0.4 eV per atom on average, and a compound carries its elements' errors in proportion.", "The states at the Fermi level are averaged over about 0.1 eV.", "Our list of phases has no other structure of this formula, so none was compared."], "caution": "Some of these results are doubtful; see the notes after them.", "values": {"formation_energy_eV_per_atom": -0.761, "energy_above_hull_meV_per_atom": 44, "cohesive_energy_eV_per_atom": 5.68, "band_gap_eV": 0.0, "states_at_fermi_level_per_eV_per_atom": 0.63, "unenhanced_sommerfeld_coefficient_mJ_per_K2_per_mol_of_atoms": 1.49, "density_g_per_cm3": 7.16, "volume_Å3_per_atom": 13.73, "magnetic_order": "ferromagnetic", "kind_of_order_is_decided_in_this_method": false, "net_moment_μB_per_formula_unit": 0.24, "dimensions_of_bonding": 3, "is_polar": false, "nearest_neighbours_Å": {"Ni–Si": 2.37, "Ni–Zr": 2.67}, "neighbours": {"Ni": "3 Si at 2.37 Å, 4 Ni (3 at 2.62 and 1 at 2.77 Å) and 4 Zr (3 at 2.67 and 1 at 2.68 Å)", "Zr": "8 Ni (6 at 2.67 and 2 at 2.68 Å) and 6 Si at 3.05 Å", "Si": "6 Ni at 2.37 Å and 6 Zr at 3.05 Å"}, "shortest_distances_of_other_pairs_Å": {"Zr–Zr": 3.95, "Si–Si": 3.95}, "lowest_mixture_of_other_formulas": [{"formula": "Zr6Ni16Si7", "space_group": "Fm-3m", "share_of_atoms": 0.604, "formation_energy_eV_per_atom": -0.787, "structure_is_from": "the Materials Project"}, {"formula": "ZrNiSi", "space_group": "Pnma", "share_of_atoms": 0.312, "formation_energy_eV_per_atom": -0.936, "structure_is_from": "the Materials Project"}, {"formula": "ZrNi3", "space_group": "P6_3/mmc", "share_of_atoms": 0.083, "formation_energy_eV_per_atom": -0.441, "structure_is_from": "the Materials Project"}], "energy_above_that_mixture_meV_per_atom": 44}, "structure": {"cell": {"a": 3.948, "c": 8.135}, "sites": [["Ni", "4f", "1/3", "2/3", 0.58], ["Zr", "2c", "1/3", "2/3", 0.25], ["Si", "2a", 0, 0, 0]], "relaxed_in": "r²SCAN", "before_relaxation": {"source": "a calculated one from the Alexandria database", "space_group": "P6_3/mmc", "cell": {"a": 3.982, "c": 8.195}, "sites": [["Ni", "4f", "1/3", "2/3", 0.5807], ["Zr", "2c", "1/3", "2/3", 0.25], ["Si", "2a", 0, 0, 0]]}}, "notes_on_the_results": {"notes": ["The formation energy is relative to ferromagnetic fcc Ni, ω-Zr (lower in r²SCAN than its usual form) and diamond Si.", "The magnetic order is undecided, since the lowest states are too close to rank with confidence. DFT often gives a metal weak moments that the real one lacks, so this one's may not be real."]}, "run_times": {"relaxation_and_ground_state": ["The learned potential PET-OMat, first guess at the structure, which DFT may not use (8 atoms): 9 s on 4 vCPUs (AMD EPYC).", "r²SCAN single point, 9 runs (8 atoms): from 7 s (500 k-points, light settings) to 22 s (1,014 k-points, spin-polarised) on 4 vCPUs (AMD EPYC), summing to 2.0 min.", "r²SCAN single point, 2 runs (16 atoms, 250 k-points, spin-polarised, light settings): 16 to 24 s each on 16 vCPUs (AMD EPYC).", "r²SCAN relaxation (8 atoms, 500 k-points, spin-polarised, 5 steps): 11 s on 16 vCPUs (AMD EPYC).", "r²SCAN single point with band energies (8 atoms, 1,014 k-points, bands at 185 k-points, spin-polarised): 17 s on 16 vCPUs (AMD EPYC).", "Together these used 27 vCPU-minutes."]}}